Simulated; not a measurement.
{"formula": "Rb2LiPuF6", "space_group": "Fm-3m", "property": "relaxed structure and formation energy", "method": {"name": "r²SCAN+U (U = 1 eV on Pu)", "program": "dft", "known_error": "On 18 oxides and halides of Np and Pu in our tests, each left out of the fit of its elements' energies, it missed measured formation enthalpies by 0.04 eV per atom on average, but, partly against estimated enthalpies, it put some halides 0.05 to 0.27 too low."}, "notes": ["A learned potential took the relaxation's first steps, and DFT finished it. No distortion of lower symmetry was looked for, except any that an order of spins or orbitals brings, so the crystal may be unstable against one.", "The values with spin–orbit coupling rest on a further run, with no atom moved and the spins started along c. All the others leave it out.", "The hull is built from a list of measured and predicted phases of these elements, in the same method. Most of those were relaxed by a learned potential and then loosely by DFT, which in a few left the potential's cell as it was.", "The energies of the metals with a U, and of O₂, F₂ and Cl₂, each have a shift that is fitted to measured formation enthalpies.", "The density takes Pu's mass number as 244.", "The formation energy is relative to bcc Rb, bcc Li, Pu's fitted energy and F₂'s fitted energy.", "Our list of phases has no other structure of this formula, so none was compared.", "The moments on plutonium are the spins alone, without the orbital moment, which opposes the spin and is usually as large or larger. The real moments on plutonium, and their order, may be quite different, or they may vanish. With five 5f electrons plutonium's real moment is about 1 μB at most, and with six it is zero, so a larger spin here doesn't mean a larger real moment.", "Plutonium has no stable isotope, so this crystal is radioactive.", "The formation energy isn't corrected for spin–orbit coupling.", "In our tests on NpO₂ and PuO₂, the gap in r²SCAN+U was 0.9 to 1.4 eV too narrow (against the measured gaps in McCleskey et al., J. Appl. Phys. 113, 013515, 2013).", "With spin–orbit coupling a gap in r²SCAN+U is usually too narrow, so it needn't be nearer the real one than the gap without.", "r²SCAN+U can choose the wrong magnetic order, or give one to a crystal that really has none."], "caution": "Some of these results are doubtful; see the notes after them.", "values": {"formation_energy_eV_per_atom": -3.442, "energy_above_hull_meV_per_atom": 68, "band_gap_eV": 2.36, "gap_is_direct": true, "least_direct_gap_eV": 2.36, "density_g_per_cm3": 5.41, "volume_Å3_per_atom": 16.46, "magnetic_order": "ferromagnetic", "kind_of_order_is_decided_in_this_method": false, "net_moment_μB_per_formula_unit": 5.0, "band_gap_with_spin_orbit_eV": 2.06, "dimensions_of_bonding": 3, "is_polar": false, "nearest_neighbours_Å": {"Li–F": 2.07, "Pu–F": 2.28, "Rb–F": 3.08}, "neighbours": {"Rb": "12 F at 3.08 Å [RbF₁₂ cuboctahedron]", "Li": "6 F at 2.07 Å [LiF₆ octahedron]", "Pu": "6 F at 2.28 Å [PuF₆ octahedron]", "F": "1 Li at 2.07 Å, 1 Pu at 2.28 Å and 4 Rb at 3.08 Å"}, "shortest_distances_of_other_pairs_Å": {"Rb–Li": 3.77, "Rb–Pu": 3.77}, "lowest_mixture_of_other_formulas": [{"formula": "Rb2PuF5", "space_group": "Pnma", "share_of_atoms": 0.8, "formation_energy_eV_per_atom": -3.592, "structure_is_from": "Alexandria"}, {"formula": "LiF", "space_group": "Fm-3m", "share_of_atoms": 0.2, "formation_energy_eV_per_atom": -3.182, "structure_is_from": "the Materials Project"}], "energy_above_that_mixture_meV_per_atom": 68}, "structure": {"cell": {"a": 8.7}, "sites": [["Rb", "8c", 0.25, 0.25, 0.25], ["Li", "4a", 0, 0, 0], ["Pu", "4b", 0.5, 0.5, 0.5], ["F", "24e", 0.2385, 0, 0]], "relaxed_in": "r²SCAN+U (U = 1 eV on Pu)", "before_relaxation": {"source": "a calculated one from the Alexandria database", "space_group": "Fm-3m", "cell": {"a": 8.841}, "sites": [["Rb", "8c", 0.25, 0.25, 0.25], ["Li", "4a", 0, 0, 0], ["Pu", "4b", 0.5, 0.5, 0.5], ["F", "24e", 0.2418, 0, 0]]}}, "notes_on_the_results": {"notes": ["The lowest orders that were compared lie within 1 meV per magnetic atom of each other, so in this method the crystal would order only below about 10 K, if at all, unless other pairs of spins couple more strongly.", "Through its 6 F, Li shares corners with 6 Pu. Through its 6 F, Pu shares corners with 6 Li. That count leaves out Rb.", "The magnetic order is undecided, since the lowest states are too close to rank with confidence.", "An order of the f orbitals strains the crystal by up to 0.4% and shifts atoms by up to 0.02 Å, which is averaged out in the structure that is given. Before that averaging, Pu has 6 F (4 at 2.26 and 2 at 2.30 Å).", "Occupations of the f shells' natural orbitals, out of 1 for each spin, with U = 1 eV on Pu: Pu, majority 1.00, 0.99 × 4, 0.06 × 2 and minority 0.05 × 2, 0.04, 0.02 × 3, 0.00. These 5f orbitals are found without spin–orbit coupling, which would mix them, so the real states are combinations of them.", "The electrons with a U may settle in several states, and this is the lowest that a search found in this cell. The orbitals with a U have less symmetry than the starting structure, and the atoms were free to follow.", "The band gap is direct, at X. Both edges of the gap belong to the majority spin."]}, "run_times": {"relaxation_and_ground_state": ["The learned potential PET-OMat, first guess at the structure, which DFT may not use (10 atoms): 8 s on 4 vCPUs (AMD EPYC).", "r²SCAN+U single point, 15 runs (spin-polarised): from 9 s (10 atoms, 3×3×3 k-mesh, light settings) to 61 s (20 atoms, 32 k-points, light settings) on 4 vCPUs (Intel Xeon), summing to 7.2 min.", "r²SCAN+U single point (20 atoms, 108 k-points, spin-polarised): 24 s on 16 vCPUs (Intel Xeon).", "r²SCAN+U search for the lowest filling of the orbitals, 3 runs (10 atoms, 16 k-points, spin-polarised, light settings): 9 to 73 s each on 4 vCPUs (Intel Xeon), summing to 2.3 min.", "r²SCAN+U relaxation, 3 runs (10 atoms, spin-polarised): from 74 s (4×4×4 k-mesh, 5 steps) to 3.1 min (75 k-points, 9 steps) on 4 vCPUs (Intel Xeon), summing to 5.7 min.", "r²SCAN+U relaxation (10 atoms, 6×6×6 k-mesh, spin-polarised, 2 steps): 20 s on 16 vCPUs (Intel Xeon).", "r²SCAN+U single point with band energies (10 atoms, 6×6×6 k-mesh, bands at 61 k-points, spin-polarised): 21 s on 16 vCPUs (Intel Xeon).", "r²SCAN+U single point with band energies, 2 runs (10 atoms, spin-polarised): 31 s (75 k-points, bands at 16 k-points) and 54 s (6×6×6 k-mesh, bands at 41 k-points) on 4 vCPUs (Intel Xeon).", "r²SCAN+U+SOC single point with band energies, 2 runs (10 atoms, 75 k-points): 58 s (bands at 16 k-points) and 1.9 min (with a search for the band edges over many further k-points) on 16 vCPUs (Intel Xeon).", "Together these used 2.2 vCPU-hours."]}}